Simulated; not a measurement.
{"fragment": "MoI4", "formula": "MoI4", "face": "Mo(111)", "about": "Part of a network of reactions for the thermal atomic layer deposition of Mo on itself. The slab was cut from the crystal at rev-vdW-DF2's lattice (a = 3.149 Å), and is 9.7 Å thick, with its lowest 50% of atoms held. In rev-vdW-DF2 its surface energy is 8% above that of the lowest face that was tried, (110). In rev-vdW-DF2's tests of this slab with Cl, CO and an adatom, a finer k-mesh than the energies' moved an energy of adsorption by up to 0.03 eV (1.5%), a wider cell (where the site was the same) by 0.010 eV (0.6%), and more held layers by 0.06 eV (3.7%), where the percentages are of those energies' mean size.", "method": "Plane-wave PAW DFT. rev-vdW-DF2 made the structures and vibrations, from starts that learned potentials proposed, and r²SCAN+rVV10, optB88-vdW and RPBE are single points on those structures. optB88-vdW is close kin to rev-vdW-DF2, so their agreement shows little, and RPBE has no dispersion, so it binds large fragments too weakly. A star marks what is adsorbed. Each fragment is alone in its cell on a clean face, where a film that grows is crowded and rough. Energies are electronic, with no zero-point energy unless they say so. The slab is Mo84, with its lowest 42 atoms held, in a cell of 1.20 nm² by 30 Å, with a dipole correction. Its k-mesh is 2×2 shifted for structures and 3×3 shifted for energies, which are extrapolated from a Gaussian smearing of 0.2 eV. Each energy had a search for lower electronic states. rev-vdW-DF2's also tested for a magnet, and the other methods have spin only where it found one. Free molecules and solids were relaxed in rev-vdW-DF2 too, in cells and meshes of their own, and each method has one cutoff for them and the slab. Atoms count as bonded within 1.22 times the sum of their covalent radii plus 0.1 Å, and hollows of different stacking aren't told apart. Wavenumbers are with the slab held still, so by the reduced mass the stretch of a bond to one of its atoms is too low, by up to about half where that atom is much the lighter.", "search": "The learned potential PET-MAD relaxed 112 starts, which were made by bringing the free molecule down onto the face, so a form that lies behind a barrier isn't among them. Another learned potential relaxed 144 more starts. DFT relaxed 2 of the proposed structures.", "known_errors": ["Against 9 binding energies of H, O and small molecules on Ru, Rh and Ir, derived from measurements, the mean absolute error was 0.33 eV (29% of the mean size) in rev-vdW-DF2, 0.49 (43%) in r²SCAN+rVV10, 0.33 (29%) in optB88-vdW and 0.29 (25%) in RPBE. In rev-vdW-DF2, all of them were too strong. RPBE's error is mostly that of NH₃ and two alkanes, which it binds too weakly or not at all. In rev-vdW-DF2, 7 differences between them of over 0.2 eV (0.61 on average) were 25% off, and 100% had the right sign. So rev-vdW-DF2 missed our pass mark (0.2 eV and 25%, with differences under 50% off and 85% right in sign). Trends between faces are barely tested. No measured case had a halogen, a precursor or a large ligand, or was on Mo or a compound.", "In all 26 whole reactions that were checked against tabulated enthalpies (of metal halides, carbonyls and RuO₄), all four methods put the way from the gaseous precursor to the film too far uphill, by a mean 1.6 to 1.9 eV a molecule (47% to 57% of the mean size). Their spread doesn't show this error, and how it's shared among the steps is unknown.", "A random 75 early fragments were searched again, about three times as hard and from another seed. In rev-vdW-DF2 that found a state over 0.1 eV lower (3% of a mean formation energy) in 6 of them, by at most 0.8 eV. The larger ones among them had had about 50 to 65 starts on PET-MAD, where later ones have 112."], "first_starts_that_became_something_else_on_PET-MAD": {"MoI3* + I*": 89, "MoI2* + 2 I*": 23}, "outcome": "No minimum was found in which it stays whole. In rev-vdW-DF2 the lowest of its starts relaxed to MoI2* + 2 I*.", "run_times": ["a search for a fragment's poses with the learned potential PET-MAD (89 atoms): 405 s on 16 vCPUs (AMD EPYC).", "relaxations with a learned potential, and not DFT (89 atoms): 40 s on one shared H100.", "rev-vdW-DF2 relaxation of a slab, 3 runs (84 to 89 atoms): 71 to 1,966 s each on 16 vCPUs (Intel Xeon).", "rev-vdW-DF2 single point on a slab, with a search for lower electronic states, 2 runs (84 atoms): 34 to 579 s each on 16 vCPUs (AMD EPYC).", "r²SCAN+rVV10 single point on a slab, with a search for lower electronic states (84 atoms): 339 s on 16 vCPUs (AMD EPYC).", "optB88-vdW single point on a slab, with a search for lower electronic states (84 atoms): 317 s on 16 vCPUs (Intel Xeon).", "RPBE single point on a slab, with a search for lower electronic states (84 atoms): 67 s on 16 vCPUs (AMD EPYC)."]}